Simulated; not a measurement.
{"formula": "Nb3IBr7", "space_group": "P3m1", "property": "altermagnetism and spin splitting", "method": {"name": "r²SCAN+rVV10", "program": "dft", "known_error": "Its classing of a given order agreed with a second analysis for all 137 antiferromagnets in our tests, so it is as sure as the calculated order and structure."}, "notes": ["The values leave out spin–orbit coupling.", "The remaining notes are on the crystal's structure and ground state.", "r²SCAN+rVV10 can choose the wrong magnetic order, or give one to a crystal that really has none."], "caution": "The crystal's structure or ground state is in some doubt; see the notes after the results.", "values": {"is_altermagnet": false, "largest_spin_moment_within_a_sphere_μB": 0.18}, "structure": {"cell": {"a": 7.139, "c": 6.912}, "sites": [["Nb", "3d", 0.1351, 0.8649, 0], ["I", "1a", 0, 0, 0.3127], ["Br", "1b", "1/3", "2/3", 0.7925], ["Br", "3d", 0.502, 0.498, 0.2053], ["Br", "3d", 0.8324, 0.1676, 0.7484]], "relaxed_in": "r²SCAN+rVV10", "starting_structure": "a calculated one from the Alexandria database"}, "ground_state": {"method": "r²SCAN+rVV10", "program": "dft", "energy_above_hull_meV_per_atom": 10, "magnetic_order": "antiferromagnetic"}, "notes_on_the_results": {"notes": ["In the calculated order, spins are parallel out to 6.22 Å, and opposed in all of the Nb–Nb pairs at 6.91 Å and in none at 7.14 Å. The real crystal's pattern can be another.", "It isn't an altermagnet, since a translation takes one spin's atoms to the other's, which makes the two spins' bands the same at every k-point. None of the orders that were searched is one.", "The remaining notes are on the crystal's structure and ground state.", "Where a spin is spread over several atoms, as here, the gap in r²SCAN+rVV10 was typically about half of HSE06's in our tests."]}}